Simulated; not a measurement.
{"formula": "Ba2Ag(PO4)2", "space_group": "C2/m", "property": "surface energy and band edges", "of": {"face": "(2 0 -1)", "termination": "Ba, with O at 0.76 Å beneath it as cut"}, "method": {"name": "r²SCAN on a slab, with HSE06 for the band edges that are marked so", "program": "dft", "known_error": "Magnets with a gap are untested, and on ten faces of other crystals ionisation energies were on average 0.8 eV too low in r²SCAN and 0.4 eV off in HSE06, and up to 1.7 and 1.1 too low."}, "notes": ["The slab was started in the crystal's magnetic order, and no other was tried at the face.", "The moments are sizes, for each element's outermost atoms, however deep those lie. Each is within a sphere whose radius is about 0.4 of its atom's shortest bond, so a change in that bond at the face changes the value by that alone.", "The cut breaks 14.2 Ba–O (2.67 to 2.88 Å) bonds per nm², for the two new faces together.", "The slab's atoms weren't shaken in DFT, so any distortion that orders the orbitals at the face may have been missed. In our tests with a U on six faces whose ions have a choice of orbitals, shaking lowered two surface energies, by 12 and 23%.", "The slab is bare and stoichiometric. A learned potential (PET-OMat) chose its cut and starting positions, from which r²SCAN relaxed it, with its middle held. A reconstruction may have been missed.", "The remaining notes are on the crystal's structure and ground state.", "r²SCAN can choose the wrong magnetic order, or give one to a crystal that really has none."], "caution": "The crystal's structure or ground state is in some doubt; see the notes after the results.", "structure": {"cell": {"a": 12.289, "b": 5.302, "c": 6.878, "beta": 104.54}, "sites": [["Ag", "2a", 0, 0, 0], ["Ba", "4i", 0.3281, 0, 0.2878], ["P", "4i", 0.3589, 0, 0.7936], ["O", "4i", 0.242, 0, 0.6457], ["O", "4i", 0.4514, 0, 0.6829], ["O", "8j", 0.1348, 0.2649, 0.067]], "relaxed_in": "r²SCAN", "starting_structure": "a calculated one, made by putting other elements into a structure from the Materials Project or the Crystallography Open Database and relaxing it with the learned potential PET-OMat", "slab": {"atoms": 104, "thickness_A": 20.5, "surface_cell": {"a": 8.42, "b": 10.6, "gamma": 108.4}}}, "values": {"surface_energy_J_per_m2": 0.53, "ionisation_energy_eV": 4.44, "electron_affinity_eV": 3.61, "ionisation_energy_hse06_eV": 5.39, "electron_affinity_hse06_eV": 3.18, "gap_at_face_eV": 0.82, "tensile_surface_stress_averaged_over_directions_N_per_m": -0.1, "outer_atoms_move_out_from_slab_middle_A": {"Ba": -0.3}, "moment_within_spheres_of_topmost_atoms_μB": {"Ag": 0.46}, "their_moment_within_spheres_in_the_crystal_μB": {"Ag": 0.44}}, "ground_state": {"method": "r²SCAN", "program": "dft", "energy_above_hull_meV_per_atom": 0, "magnetic_order": "antiferromagnetic"}, "notes_on_the_results": {"notes": ["The remaining notes are on the crystal's structure and ground state.", "Without a U, the gap in r²SCAN of a compound with moments on an open d shell can be several times too narrow."]}, "run_times": {"this_property": ["The learned potential PET-OMat, first guess at the structure, which DFT may not use (26 atoms): 9 s on 4 vCPUs (Intel Xeon).", "The learned potential PET-OMat, screening and relaxations of candidate slabs, 4 runs: from 1.8 min (at most 96 atoms, 1 face) to 7.7 min (at most 96 atoms, 10 faces) on 16 vCPUs, summing to 18 min.", "r²SCAN relaxation in a fixed cell (52 atoms, 12 k-points, spin-polarised, cell with vacuum, 5 steps): 44 s on 16 vCPUs (AMD EPYC).", "r²SCAN single point, 2 runs (spin-polarised): 32 s (26 atoms, 90 k-points) and 42 s (52 atoms, 15 k-points, cell with vacuum) on 16 vCPUs.", "r²SCAN relaxation in a fixed cell, 5 runs (spin-polarised, cell with vacuum): from 65 s (78 atoms, 9 k-points, 5 steps) to 4.1 min (78 atoms, 12 k-points, 6 steps) on 16 vCPUs, summing to 11 min.", "r²SCAN single point, 10 runs (spin-polarised): from 22 s (26 atoms, 84 k-points) to 2.6 min (78 atoms, 15 k-points, cell with vacuum) on 16 vCPUs (AMD EPYC), summing to 12 min.", "r²SCAN single point with band energies, 5 runs (spin-polarised): from 14 s (26 atoms, 18 k-points, bands at 1 k-point) to 5.5 min (78 atoms, 15 k-points, bands at 17 k-points, cell with vacuum) on 16 vCPUs, summing to 13 min.", "HSE06 single point with band energies (26 atoms, 18 k-points, bands at 3 k-points, spin-polarised): 41 s on 16 vCPUs (AMD EPYC).", "HSE06 single point, 3 runs (spin-polarised, cell with vacuum): from 3.9 min (52 atoms, 6 k-points) to 4.9 min (78 atoms, 4 k-points) on 16 vCPUs, summing to 13 min.", "Together these used 19 vCPU-hours.", "These runs were for 3 cuts of its faces together."]}}